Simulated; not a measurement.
{"formula": "Cu13P2", "space_group": "P-1", "property": "orbital make-up of the electronic states", "method": {"name": "r²SCAN, with Löwdin's projections of the states", "program": "our DFT code", "known_error": "In our tests on 61 crystals, our DFT code and VASP agreed within 0.05 eV on a centre and 1 point on a share nine times in ten, but another choice of orbitals often changes a share by 10 to 60% of itself, and typically moves a centre by 0.1 eV, or by 0.3 for an early metal's d and 0.7 for a metal's p."}, "notes": ["Our DFT code projects the states on free atoms' orbitals, made orthogonal by Löwdin's method, and our own script averages over energy, so counts and shares are approximate.", "A shell's centre is the mean energy of the middle 80% of its filled states, over all its element's atoms, and its marks are the means around their 10% and 90% points. Its count includes its share of the bonds, so a formally empty shell has one too.", "Energies are from the Fermi level, and states are counted down to −12 eV, or −17 for P 3p. A shell may have gaps between its marks, so its centre is a mean and needn't be a level. Weight in a distant band can pull a mark far out, and the centre too.", "Densities of states are of both spins, and are converged to about 5%, except beside narrow peaks and in dips. Those at the Fermi level are averaged over about 0.1 eV, so beside a steep edge they take in its tail."], "caution": "Some of these results are doubtful; see the notes after them.", "values": {"filled_shells": {"Cu 3d": {"electrons_per_atom": 9.7, "centre_eV": -3.32, "lower_mark_eV": -4.8, "upper_mark_eV": -2.1}, "P 3p": {"electrons_per_atom": 4.2, "centre_eV": -5.29, "lower_mark_eV": -7.9, "upper_mark_eV": -1.0}}, "states_at_the_fermi_level_per_eV_per_atom": 0.23, "mean_states_per_eV_per_atom_in_ranges_from_the_fermi_level": {"−1.5 to 0 eV": 0.36, "−0.3 to 0 eV": 0.18, "0 to 0.3 eV": 0.24, "0 to 1.5 eV": 0.23}, "shares_at_the_fermi_level_percent": {"Cu 3d": 31, "P 3p": 21, "the rest": 48}, "states_at_the_fermi_level_per_eV_per_atom_of_its_element": {"Cu 3d": 0.081, "P 3p": 0.36}}, "structure": {"cell": {"a": 4.859, "b": 6.136, "c": 6.656, "alpha": 66.02, "beta": 86.76, "gamma": 80.21}, "sites": [["Cu", "1a", 0, 0, 0], ["Cu", "2i", 0.0425, 0.5062, 0.6972], ["Cu", "2i", 0.2472, 0.9907, 0.6179], ["Cu", "2i", 0.2617, 0.6114, 0.9677], ["Cu", "2i", 0.2568, 0.1776, 0.1967], ["Cu", "2i", 0.4466, 0.1942, 0.8476], ["Cu", "2i", 0.4641, 0.3832, 0.3866], ["P", "2i", 0.1699, 0.7789, 0.3593]], "relaxed_in": "r²SCAN", "starting_structure": "a calculated one from the Alexandria database"}, "ground_state": {"method": "r²SCAN", "program": "our DFT code", "energy_above_hull_meV_per_atom": 66, "magnetic_order": "none"}, "notes_on_the_results": {"notes": ["Within 1.5 eV of the Fermi level the density of states, per eV and atom and averaged over about 0.1 eV, is highest (0.56) at the lower end of that range. Within 1.5 eV of the Fermi level it is lowest (0.17) at −0.20 eV.", "The rest of the states lies in shells that aren't named, such as most elements' outer s, or in no orbital, as between the atoms. At the Fermi level it is so large that the named shells are a poor description. Most metals' empty p shells aren't projected on, so their neighbours' counts and shares take in part of that weight."]}, "run_times": {"this_property": ["Our DFT code, r²SCAN single point with density of states (15 atoms, 336 k-points, 1,848-point k-mesh for the density of states): 4.7 min on 16 vCPUs (Intel Xeon)."]}}